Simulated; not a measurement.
{"formula": "Rb2ICl", "space_group": "R-3m", "property": "effective masses", "method": {"name": "r²SCAN+rVV10 without spin–orbit coupling or phonons, as the bare bands' conductivity masses, averaged over each edge's carriers at 300 K", "program": "The DFT code and BoltzTraP2 26.3.1", "known_error": "We have no test on bands as narrow as its holes', whose masses depend strongly on the functional, and whose real carriers often hop as small polarons, while in our tests the electrons' masses of 12 semiconductors were 8% off HSE06's."}, "notes": ["A carrier's mass is the harmonic mean over directions.", "The distance to the next band is the least at one k-point, among the states within 0.1 eV of the edge.", "Spin–orbit coupling on its heavy atoms can change the masses markedly.", "Spin–orbit coupling splits a degenerate valence top, and can make the holes' density-of-states mass lighter.", "The remaining notes are on the crystal's structure and ground state.", "The gap of a halide in r²SCAN+rVV10 is typically 25 to 35% too narrow, by our tests.", "With spin–orbit coupling a gap in r²SCAN+rVV10 is usually too narrow, so it needn't be nearer the real one than the gap without."], "values": {"electron_mass_mₑ": 0.39, "electron_masses_by_direction_mₑ": {"in the ab plane": 0.41, "along c": 0.37}, "electron_density_of_states_mass_mₑ": 0.39, "effective_density_of_conduction_states_at_300_K_per_cm3": 6.1e+18, "conduction_bottom_at": "Γ", "distance_to_the_next_conduction_band_eV": 1.89, "hole_mass_mₑ": 3.4, "hole_masses_by_direction_mₑ": {"in the ab plane": 2.4, "along c": 47}, "hole_density_of_states_mass_mₑ": 6.2, "effective_density_of_valence_states_at_300_K_per_cm3": 3.9e+20, "valence_top_at": "Γ", "distance_to_the_next_valence_band_eV": 0.0}, "structure": {"cell": {"a": 4.88, "c": 24.054}, "sites": [["Rb", "6c", 0, 0, 0.24], ["I", "3a", 0, 0, 0], ["Cl", "3b", 0, 0, 0.5]], "relaxed_in": "r²SCAN+rVV10", "starting_structure": "a calculated one from the Alexandria database"}, "ground_state": {"method": "r²SCAN+rVV10", "program": "dft", "energy_above_hull_meV_per_atom": 16, "magnetic_order": "none"}, "notes_on_the_results": {"notes": ["Two bands meet at the valence top, to within 5 meV."]}, "run_times": {"this_property": ["r²SCAN+rVV10 single point with band energies, 5 runs (4 atoms, 64 k-points): from 5 s (bands at 18 k-points) to 12 s (bands at 125 k-points) on 4 vCPUs (Intel Xeon), summing to 42 s.", "r²SCAN+rVV10 single point with band energies, 2 runs (4 atoms, 64 k-points, bands at 320 k-points): 3 to 4 s each on 16 vCPUs (AMD EPYC).", "BoltzTraP2, band interpolation and Boltzmann transport (4 atoms, 4 bands, 368 irreducible k-points): 20 s on 4 vCPUs (Intel Xeon).", "Together these used 6.0 vCPU-minutes."]}}